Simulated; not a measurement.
{"formula": "CsInGeCl6", "space_group": "P312", "property": "spin–orbit splittings at the band edges", "method": {"name": "r²SCAN with spin–orbit coupling", "program": "dft", "known_error": "In our tests on 11 semiconductors with no atom heavier than tellurium, r²SCAN's split-off energies were typically 5% under the measured ones (in Carrier and Wei, arXiv:cond-mat/0403409), while its gaps are usually too narrow, and its spin splittings have had only one test against measurement (Sakano et al., arXiv:1205.3005)."}, "notes": ["The bands, and so the gap, were made self-consistent with spin–orbit coupling, with no atom moved.", "Coordinates of k are in the reciprocal axes of the conventional cell.", "The remaining notes are on the crystal's structure and ground state.", "The gap of a halide in r²SCAN+rVV10 is typically 25 to 35% too narrow, by our tests."], "structure": {"cell": {"a": 6.735, "c": 7.683}, "sites": [["Cs", "1a", 0, 0, 0], ["In", "1d", "1/3", "2/3", 0.5], ["Ge", "1f", "2/3", "1/3", 0.5], ["Cl", "6l", 0.0156, 0.376, 0.3078]], "relaxed_in": "r²SCAN+rVV10", "starting_structure": "a calculated one from the Alexandria database"}, "values": {"r²SCAN_gap_without_the_coupling_eV": 3.31, "r²SCAN_gap_with_the_coupling_eV": 3.31, "valence_top_at": "near k = (0.25, 0.17, 0.5)", "conduction_bottom_at": "Γ", "valence_spin_splitting_meV": 6, "conduction_spin_splitting_meV": 0, "conduction_spin_splitting_coefficient_α_eV_Å": "under 0.05"}, "ground_state": {"method": "r²SCAN+rVV10", "program": "dft", "energy_above_hull_meV_per_atom": 63, "magnetic_order": "none"}, "notes_on_the_results": {"notes": ["Without the coupling, neither edge is a threefold level that lies clear of the other bands, so no split-off energy is given.", "Spins at the valence edge: the band's two branches lie 5.7 meV apart. The edge is a valley away from the k-points at which time reversal makes them meet, so it has no linear coefficient.", "Spins at the conduction edge: the band's two branches lie within 1 meV of each other. Near Γ they have no splitting that is linear in k, or one with a coefficient under 0.05 eV Å. The fit gives about 0.005, which is too small to be resolved here."]}, "run_times": {"this_property": ["r²SCAN single point, 2 runs (9 atoms): 10 s (48 k-points) and 18 s (150 k-points) on 4 vCPUs (Intel Xeon).", "r²SCAN single point with band energies, 2 runs (9 atoms, 48 k-points): 14 s (bands at 14 k-points) and 20 s (bands at 34 k-points) on 4 vCPUs (Intel Xeon).", "r²SCAN+SOC single point with band energies (9 atoms, 48 k-points, with a search for the band edges over many further k-points): 33 s on 16 vCPUs (Intel Xeon).", "Together these used 13 vCPU-minutes."]}}